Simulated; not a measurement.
{"formula": "SiS2", "space_group": "I-42d", "property": "point defect", "of": {"defect": "Al on Si's site"}, "method": {"name": "HSE06 supercell at one k-point, with the atoms held where r²SCAN left them after a search in PBEsol, and corrected for its size", "program": "VASP 6.6.1, with our DFT code for the band gap and the permittivities, and pydefect 0.10.1 for the correction", "known_error": "Only two deep acceptors' levels were checked, which were 0.06 and 0.13 eV deeper than measured; it binds localised holes less deeply than our study in r²SCAN, by up to 2 eV in the widest gaps."}, "notes": ["Charges from +3 to −1 were calculated, in a supercell of 48 atoms whose images lie 11.1 Å apart. There, at one mean-value k-point, away from Γ, VASP relaxed 18 defect structures with PBEsol, and then, with r²SCAN, the best at each charge that the defect held. A relaxation stops, often at its first step in the second functional, once it is predicted to gain under 4 meV more in the first or 8 meV in the second, and that gain is counted. One that runs out of steps may have up to 50 meV left. The size correction (after Kumagai and Oba) uses a static permittivity of 6.7 to 7.7 by axis.", "This Al has no valence electron left to give once the defect's charge is −1, so at +1 the further holes are on the host's atoms, some of which may have formed a new bond. Only the nearest neighbours are listed, so longer bonds may be left out.", "The remaining notes are on the crystal's structure and ground state.", "The measured crystal that matches it was made under high pressure, and may be only metastable at normal pressure.", "A real form can lie above another if it is made at high pressure or temperature. DFT can also misrank two forms, as r²SCAN puts rutile above anatase, and hcp Co above bcc.", "The gap in r²SCAN is typically 20 to 30% too narrow, by our tests."], "caution": "Some of these results are doubtful; see the notes after them.", "values": {"host_band_gap_eV": 4.2, "stable_charges": null, "transition_levels": [{"charges": "+1/0", "above_valence_band_eV": null, "below_conduction_band_eV": null}, {"charges": "0/-1", "above_valence_band_eV": null, "below_conduction_band_eV": null}]}, "structure": {"cell": {"a": 5.553, "c": 8.7}, "sites": [["Si", "4a", 0, 0, 0], ["S", "8d", 0.2177, 0.25, 0.125]], "relaxed_in": "r²SCAN", "starting_structure": "a measured one from the Crystallography Open Database"}, "ground_state": {"method": "r²SCAN", "program": "our DFT code", "energy_above_hull_meV_per_atom": 22, "magnetic_order": "none"}, "notes_on_the_results": {"notes": ["VASP then ran HSE06 on five of the defect's structures and on the perfect cell, with the atoms held. Those are the states that were stable in r²SCAN or might become so, and the hybrid hasn't tested any other charge. The valence-band top is the perfect cell's highest level, moved by r²SCAN's step from its k-point to the true top, and the gap of 4.2 eV is HSE06's by our DFT code.", "As the Fermi level rises through the gap, the defect's charge seems to go from +1 to 0, then −1. (+1/0) isn't settled: at a charge of 0, the study in r²SCAN, with self-interaction taken out, traps its hole, and the hybrid binds it less than that study does, and by under 0.6 eV if at all, on a structure from that study. The charge of +1 may not be stable at all, since the state at a charge of 0 may lie lower. (0/−1) isn't settled: at a charge of 0, the study in r²SCAN, with self-interaction taken out, traps its hole, and the hybrid binds it less than that study does, and by under 0.6 eV if at all, on a structure from that study. Whatever that state's energy, the charges +1 and −1 cross 0.46 eV above the valence-band top and 3.74 eV below the conduction-band bottom, so the acceptor level is at least that deep.", "Counting from the valence-band top, the study from r²SCAN's energies, in the same gap, has (0/−1) at 0.94 eV. That study's energy at a charge of 0 isn't plain r²SCAN's, whose self-interaction tends to spread a carrier. The trapped hole's energy is taken from its orbital, as calculated in the same structure without that carrier.", "At a charge of −1, it has 4 S at 2.24 Å, where Si had 4 S at 2.14 Å. At a charge of +1, it has 4 S at 2.18 to 2.47 Å, where Si had 4 S at 2.14 Å, and lies 0.3 Å off the site, and one S atom has moved 1.2 Å off its site.", "With self-interaction taken out, the study in r²SCAN traps a hole 0.94 eV from the valence-band top, at a charge of 0. Methods can differ by half an eV or more on such a carrier, even on one structure.", "These further numbers aren't settled. A state at a charge of 0 isn't counted, since a carrier is bound less than in r²SCAN with its self-interaction taken out. If it is counted, then by HSE06's own states, at +2, +1, 0 and −1, (+1/0) lies 0.36 eV above the valence-band top, and (0/−1) lies 0.56 eV above the valence-band top.", "No starting structure put a second hole into the first one's distortion, so a state with two may lie lower than any here, which would deepen its level or add one.", "HSE06 often makes so wide a gap too narrow, by a few tenths of an eV or, in the widest, by over 2 eV, so levels may lie further from one edge or both than is given, and one just inside the true gap may be missed.", "The remaining notes are on the crystal's structure and ground state.", "The crystal lies 22 meV per atom above another structure of this formula, one built by analogy with a form of GeS₂, in space group P2_1/c, whose strongest bonds, judged by their lengths, form layers."]}, "run_times": {"this_property": ["Our DFT code, r²SCAN single point (6 atoms, 75 k-points): 5 s on 4 vCPUs (AMD EPYC).", "Our DFT code, HSE06 single point with band energies (6 atoms, 75 k-points, bands at 2 k-points): 17 s on 16 vCPUs (AMD EPYC).", "Our DFT code, r²SCAN single point with band energies (6 atoms, 128 k-points, bands at 4 k-points): 5 s on 4 vCPUs (AMD EPYC).", "Our DFT code, r²SCAN DFPT Γ-point phonons, permittivity and Born charges with their ground state (6 atoms, 75 k-points, further k-points of its own for the field's response): 19 s on 4 vCPUs (AMD EPYC).", "pydefect, finite-size charge corrections, 29 runs: 2 to 5 s each on 4 vCPUs, summing to 73 s.", "Its runs, timed or not, include those on the perfect crystal, and the semilocal search for the defect's structures."]}}